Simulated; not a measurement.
{"formula": "RbGaPH", "space_group": "P3m1", "property": "lattice thermal conductivity", "of": {"temperature_K": 300}, "method": {"name": "the phonons' Boltzmann equation with three-phonon, four-phonon and isotope scattering, and wave-like tunnelling between branches, on forces from r²SCAN", "program": "The DFT code, phono3py 4.13 and FourPhonon 1.3, with our own scripts for the force constants", "known_error": "In our test of r²SCAN near 300 K on 44 crystals that are bonded in three dimensions, it lay typically 13% above single crystals' measured values and 50% above polycrystals', and one in ten was off by a factor of 2. None of those was a metal or a magnet, or held hydrogen."}, "notes": ["The crystal is taken as perfectly ordered, and any mixing of its elements on one kind of site, as in a solid solution, would usually lower the conductivity, and greatly if their masses differ widely.", "The conductivity is a mean over directions, for the perfect lattice as it is at 0 K, whether or not that survives to this temperature.", "The force constants were fitted to the forces in 150 randomly displaced supercells, with Born charges found by perturbation theory with r²SCAN.", "The strongest bonds set the cubic forces' share, which says little of a loosely held atom.", "The carriers' medians are weighted by the heat that each mode carries, and that of the free path needn't be the product of the other two. These medians follow whichever modes still carry the heat, so more scattering can raise them.", "Branches are counted from the lowest at each wavevector.", "The phonons' mesh has 3,971 wavevectors, and a listed mode's share of the heat is that of all its equivalent wavevectors together. The modes nearest Γ also stand for the longer waves that the mesh misses, so their shares, and those of the lowest frequencies, depend on the mesh.", "Tunnelling between branches is in the conductivity, and is left out of the shares of the heat and of the medians.", "Hydrogen's zero-point motion is large, and its effect on the force constants is left out. In our test, r²SCAN gave LiH 1.5 times its measured conductivity, and NaH 3 times a pressed pellet's.", "Wavevectors q are in the reciprocal axes of the conventional cell.", "The remaining notes are on the crystal's structure and ground state.", "The gap in r²SCAN is typically 20 to 30% too narrow, by our tests."], "values": {"conductivity_W_per_m_K": 2.8, "conductivity_by_axis_W_per_m_K": {"a": 3.2, "b": 3.2, "c": 2.1}, "isotopically_pure_conductivity_W_per_m_K": 2.9, "conductivity_in_100_nm_grains_W_per_m_K": 2.3, "conductivity_by_axis_within_one_100_nm_grain_W_per_m_K": {"a": 2.6, "b": 2.6, "c": 1.6}, "frequency_below_which_heat_is_carried_in_100_nm_grains_cm-1": {"50%": 56, "90%": 140}, "percent_of_heat_by_the_lowest_three_branches_in_100_nm_grains": 67, "lattice_thermal_diffusivity_mm2_per_s": 1.9, "isochoric_heat_capacity_MJ_per_m3_K": 1.48, "heat_carriers": {"median_free_path_nm": 12, "median_speed_km_per_s": 2.2, "median_lifetime_ps": 5.9, "percent_of_heat_capacity_that_carries_half_the_heat": 3.0}, "frequency_below_which_heat_is_carried_cm-1": {"50%": 50, "90%": 136}, "percent_of_heat_by_frequency_cm-1": {"0 to 20": 10, "20 to 40": 23, "40 to 60": 30, "60 to 80": 8, "80 to 100": 4, "100 to 120": 6, "120 to 140": 10, "140 to 160": 5, "over 160": 3}, "percent_of_heat_by_branch": {"1": 24, "2": 28, "3": 20, "4": 9, "5": 5, "6": 10, "7 to 12": 3}, "modes_that_carry_the_most_heat": [{"branch": 3, "at": "q = (1/19, 0, 0)", "equivalent_wavevectors": 6, "frequency_cm-1": 27, "speed_km_per_s": 5.2, "lifetime_ps": 24, "percent_of_heat": 3.1}, {"branch": 2, "at": "q = (1/19, 0, 0)", "equivalent_wavevectors": 6, "frequency_cm-1": 16, "speed_km_per_s": 3.2, "lifetime_ps": 59, "percent_of_heat": 3.0}, {"branch": 3, "at": "q = (1/19, 0, 1/11)", "equivalent_wavevectors": 6, "frequency_cm-1": 29, "speed_km_per_s": 4.0, "lifetime_ps": 24, "percent_of_heat": 1.6}, {"branch": 2, "at": "q = (0, 1/19, 1/11)", "equivalent_wavevectors": 6, "frequency_cm-1": 15, "speed_km_per_s": 2.3, "lifetime_ps": 68, "percent_of_heat": 1.6}, {"branch": 2, "at": "q = (1/19, 1/19, 1/11)", "equivalent_wavevectors": 12, "frequency_cm-1": 29, "speed_km_per_s": 3.5, "lifetime_ps": 18, "percent_of_heat": 1.5}, {"branch": 3, "at": "q = (1/19, 1/19, 1/11)", "equivalent_wavevectors": 12, "frequency_cm-1": 49, "speed_km_per_s": 4.6, "lifetime_ps": 10, "percent_of_heat": 1.4}, {"branch": 1, "at": "q = (0, 1/19, 1/11)", "equivalent_wavevectors": 6, "frequency_cm-1": 15, "speed_km_per_s": 2.1, "lifetime_ps": 80, "percent_of_heat": 1.4}, {"branch": 3, "at": "q = (0, 1/19, 1/11)", "equivalent_wavevectors": 6, "frequency_cm-1": 36, "speed_km_per_s": 5.2, "lifetime_ps": 11, "percent_of_heat": 1.2}], "heat_capacity_weighted_anharmonic_linewidth_percent_of_frequency": 2.6, "cubic_forces_at_classical_thermal_displacements_percent_of_harmonic": 21, "four_phonon_percent_of_heat_carrying_phonons_scattering": 15, "tunnelling_percent_of_conductivity": 3}, "structure": {"cell": {"a": 3.96, "c": 6.282}, "sites": [["Rb", "1a", 0, 0, 0], ["Ga", "1b", "1/3", "2/3", 0.4766], ["P", "1c", "2/3", "1/3", 0.5947], ["H", "1b", "1/3", "2/3", 0.2175]], "relaxed_in": "r²SCAN", "starting_structure": "a calculated one, made by putting other elements into a structure from the Materials Project or the Crystallography Open Database and relaxing it with the learned potential PET-OMat"}, "ground_state": {"method": "r²SCAN", "program": "dft", "energy_above_hull_meV_per_atom": 0, "magnetic_order": "none"}, "notes_on_the_results": {"notes": ["The conductivity would be 19% higher without four-phonon scattering, and 2% lower in the relaxation-time approximation.", "Our own correction for the longest sound waves, which phono3py's mesh samples poorly, gives 7% of the conductivity.", "The grains' walls are taken to scatter every phonon. The conductivity in grains includes 0.08 W/(m K) of tunnelling, which was calculated again with the walls' scattering added to the modes' widths. The values by axis within one grain include tunnelling.", "By the fitted force constants, the lowest optical mode at Γ is 85 cm⁻¹, moving the atoms mostly perpendicular to c, with 54% of its kinetic energy on Rb, 34% on Ga and 12% on P; and the lowest mode of the waves that double the cell, at L, is 39 cm⁻¹, moving the atoms mostly along c, with 80% of its kinetic energy on Rb and 10% on Ga. Under 40 cm⁻¹ the fit can be off by tens of cm⁻¹, and can hide a weak instability. A mode can be low because its atoms are heavy, so these shares needn't show which atom is held most loosely.", "A separate calculation of its harmonic spectrum, by frozen waves, found no imaginary mode at its own wavevectors."]}, "run_times": {"this_property": ["Drawing of randomly displaced supercells: 2 s on 4 vCPUs (Intel Xeon).", "r²SCAN single point, 140 runs: from 6 s (20 atoms, 15 k-points) to 45 s (32 atoms, 12 k-points) on 4 vCPUs, summing to 39 min.", "r²SCAN single point, 14 runs: from 4 s to 34 s (both of those: 28 atoms, 18 k-points) on 16 vCPUs, summing to 3.2 min.", "r²SCAN DFPT permittivity and Born charges with their ground state (4 atoms, 240 k-points, 756-point k-mesh for the density and further k-points of its own for the field's response): 52 s on 4 vCPUs (Intel Xeon).", "phono3py and FourPhonon, phonon Boltzmann transport with three-phonon scattering and randomly sampled four-phonon processes, after a fit of force constants to given forces (4 atoms, 3,971 three-phonon q-points): 4.2 min on 16 vCPUs (Intel Xeon).", "Together these used 4.6 vCPU-hours."]}}